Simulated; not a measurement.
{"formula": "Sr2ScTaO6", "space_group": "P2_1/c", "property": "point defect", "of": {"defect": "V on Sc's site"}, "method": {"name": "r²SCAN supercell at one k-point, searched from several starting structures in PBEsol, corrected for its size, and set against HSE06's band edges", "program": "VASP 6.6.1, with our DFT code for the band edges and the permittivity, and pydefect 0.10.1 for the correction", "known_error": "Twenty-nine levels of Ti to Cu, nearly all in tetrahedral semiconductors, were 0.2 eV from measured ones on average, but both in gaps of over 3.5 eV were 0.8 too high; formation energies were 0.5 eV off for Schottky and Frenkel pairs, nearly all in halides, and a like calculation of neutral oxygen vacancies was 0.8 eV off."}, "notes": ["Charges from +2 to −4 were calculated, in a supercell of 80 atoms whose images lie 11.4 Å apart. There, at one mean-value k-point, away from Γ, VASP relaxed 33 defect structures with PBEsol, and then, with r²SCAN, the best at each charge that the defect held. A relaxation stops, often at its first step in the second functional, once it is predicted to gain under 4 meV more in the first or 8 meV in the second, and that gain is counted. One that runs out of steps may have up to 50 meV left. The size correction (after Kumagai and Oba) uses a static permittivity of 30 to 36 by axis.", "Where V has a partly filled d or f shell, its levels are less sure, since r²SCAN misplaces such a shell.", "Only the nearest neighbours are listed, so longer bonds may be left out. In such a compound of Ta, HSE06's gap may be too wide as well as too narrow, and the levels' depths err with it. The edges' error also passes into the formation energies of charged states, and of those with a shallow or localised carrier.", "The remaining notes are on the crystal's structure and ground state.", "In a wide-gap oxide of Ti, V, Nb, Ta, Mo or W, the gap in r²SCAN is typically 0 to 15% below the measured edge of absorption, by our tests."], "caution": "Some of these results are doubtful; see the notes after them.", "structure": {"cell": {"a": 5.703, "b": 5.704, "c": 9.862, "beta": 125.28}, "sites": [["Sr", "4e", 0.2539, 0.0201, 0.7499], ["Sc", "2a", 0, 0, 0], ["Ta", "2d", 0.5, 0, 0.5], ["O", "4e", 0.197, 0.0098, 0.2569], ["O", "4e", 0.2619, 0.7173, 0.0309], ["O", "4e", 0.3153, 0.2299, 0.0316]], "relaxed_in": "r²SCAN", "starting_structure": "a calculated one from the Materials Project"}, "values": {"host_band_gap_eV": 5.09, "stable_charges": [2, 1, 0, -1], "transition_levels": [{"charges": "+2/+1", "above_valence_band_eV": 2.31, "below_conduction_band_eV": 2.78}, {"charges": "+1/0", "above_valence_band_eV": 2.9, "below_conduction_band_eV": 2.19}, {"charges": "0/-1", "above_valence_band_eV": 3.81, "below_conduction_band_eV": 1.28}], "formation_energy_with_fermi_level_at_valence_band_top_eV": {"+2": -5.04, "+1": -2.73, "0": 0.17, "-1": 3.98}, "formation_energy_with_fermi_level_in_mid_gap_eV": -0.18, "growth_for_these_energies": {"favours_the_defect": "most", "chemical_potentials_from_elements_at_0_K_eV": {"V": -0.06, "Sc": -2.97}, "in_equilibrium_with": ["solid Sr₂TaVO₆ from the Materials Project"]}, "unpaired_electrons": {"+2": 0, "+1": 1, "0": 2, "-1": 3}, "capture_of_a_carrier": {"charge_before": 2, "captures": "electron", "zero_phonon_line_eV": 2.78, "relaxation_energy_eV": 0.86, "mean_phonon_energy_meV": 73, "huang_rhys_factor": 11.7, "classical_barrier_to_nonradiative_capture_eV": 1.08, "emission_peak_if_radiative_eV": 1.92, "emission_width_at_300_K_eV": 0.63}}, "ground_state": {"method": "r²SCAN", "program": "our DFT code", "energy_above_hull_meV_per_atom": 0, "magnetic_order": "none"}, "notes_on_the_results": {"notes": ["Aligned by the mean electrostatic potential, HSE06's valence-band top lies 0.72 eV below r²SCAN's, and its conduction-band bottom 0.34 eV above r²SCAN's, whose gap is 4.03 eV with the supercell's settings. These values leave out spin–orbit coupling, which narrows the ground state's gap by 0.06 eV. Unless it is said below, a deep level stays put while those edges move, so its depth changes by that edge's shift.", "At a charge of +2, it has 6 O at 1.89 to 1.96 Å, where Sc had 6 O at 2.10 Å. At a charge of +1, with one unpaired electron and 86% of the atoms' spin on one V, it has 6 O at 1.89 to 2.02 Å, where Sc had 6 O at 2.10 Å. At a charge of 0, with two unpaired electrons and 92% of the atoms' spin on one V, it has 6 O at 2.02 to 2.06 Å, where Sc had 6 O at 2.10 Å. At a charge of −1, with three unpaired electrons and 85% of the atoms' spin on one V, it has 6 O at 2.08 Å, where Sc had 6 O at 2.10 Å.", "At a charge of +2 the defect can capture an electron from the conduction-band bottom, which frees 2.78 eV. The atoms then move, by 2.0 amu^½ Å in mass-weighted distance, and give 0.86 eV to phonons, so the emission peaks at 1.92 eV. Of that relaxation, 0.34 eV is the correction for the cell's size, mostly for the ions' polarisation beyond it. The motion and its forces are only those within the cell. By the forces that set off that motion, the phonons' mean energy is 73 meV, and so the Huang–Rhys factor is 12. That makes the band 0.59 eV wide at half its height in the cold, and 0.63 eV at 300 K. The two states' parabolas cross 1.1 eV up, which is the classical barrier to capture without light. Any error in HSE06's gap passes into these energies. Stiff modes rule the phonons' mean energy, so the Huang–Rhys factor is a lower bound. This isn't the light of a transition within V's own d or f shells, which wasn't calculated. In our tests in GaN, this method's emission peaks were 0.15 to 0.9 eV too low.", "With the Fermi level at the valence-band top, the formation energy is 10.63 eV at a charge of −2 and 20.81 eV at −4. By these runs those charges are never stable, and in a larger cell the defect may not keep them.", "O₂ is taken as no richer than at 1000 K and 1 bar, and all else is at 0 K. With the Fermi level less than 2.73 eV above the valence-band top, or less than 1.11 eV below the conduction-band bottom, its energy is below zero, so it would form until it had pushed the Fermi level back."]}, "run_times": {"this_property": ["Our DFT code, r²SCAN single point (20 atoms, 36 k-points): 6 s on 4 vCPUs (Intel Xeon 6975P-C).", "Our DFT code, HSE06 single point with band energies (20 atoms, 24 k-points, bands at 3 k-points): 56 s on 16 vCPUs (AMD EPYC).", "Our DFT code, r²SCAN single point with band energies (20 atoms, 80 k-points, bands at 4 k-points): 27 s on 4 vCPUs (Intel Xeon).", "Our DFT code, r²SCAN DFPT Γ-point phonons, permittivity and Born charges with their ground state (20 atoms, 36 k-points, further k-points of its own for the field's response): 39 s on 16 vCPUs (AMD EPYC).", "pydefect, finite-size charge corrections, 36 runs: 1 to 4 s each on 4 vCPUs, summing to 77 s.", "Its runs, timed or not, include those on the perfect crystal, and any on an element, but not those behind its hull of competing phases."]}}